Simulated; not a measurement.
{"formula": "TlBa2InO5", "space_group": "Ima2", "property": "spin–orbit splittings at the band edges", "method": {"name": "r²SCAN with spin–orbit coupling", "program": "dft", "known_error": "In our tests on 11 semiconductors with no atom heavier than tellurium, r²SCAN's split-off energies were typically 5% under the measured ones (in Carrier and Wei, arXiv:cond-mat/0403409), while its gaps are usually too narrow, and its spin splittings have had only one test against measurement (Sakano et al., arXiv:1205.3005)."}, "notes": ["The bands, and so the gap, were made self-consistent with spin–orbit coupling, with no atom moved.", "Coordinates of k are in the reciprocal axes of the conventional cell.", "The remaining notes are on the crystal's structure and ground state.", "The gap of an oxide of Zn, Cd, In or tetravalent Sn in r²SCAN is often half the real one."], "caution": "Some of these results are doubtful; see the notes after them.", "structure": {"cell": {"a": 17.217, "b": 6.062, "c": 5.967}, "sites": [["Tl", "4b", 0.25, 0.0491, 0], ["Ba", "8c", 0.1082, 0.5097, 0.0247], ["In", "4a", 0, 0, 0.0276], ["O", "4b", 0.25, 0.1077, 0.6305], ["O", "8c", 0.006, 0.2467, 0.7746], ["O", "8c", 0.1329, 0.5434, 0.5468]], "relaxed_in": "r²SCAN", "starting_structure": "a guess, made by putting other elements into another crystal's structure, and relaxing or resizing it with learned potentials"}, "values": {"r²SCAN_gap_without_the_coupling_eV": 0.67, "r²SCAN_gap_with_the_coupling_eV": 0.69, "valence_top_at": "near k = (0.8, 0, 0)", "conduction_bottom_at": "Γ", "valence_spin_splitting_meV": 0, "valence_spin_splitting_coefficient_α_eV_Å": "under 0.05", "conduction_spin_splitting_meV": 0, "conduction_spin_splitting_coefficient_α_eV_Å": 0.06}, "ground_state": {"method": "r²SCAN", "program": "dft", "energy_above_hull_meV_per_atom": 0, "magnetic_order": "none"}, "notes_on_the_results": {"notes": ["r²SCAN's gap with the coupling, 0.69 eV, is well under HSE06's with spin–orbit coupling, 1.44, which can make the spin splittings many times too large.", "Without the coupling, neither edge is a threefold level that lies clear of the other bands, so no split-off energy is given.", "Spins at the valence edge: the band's two branches lie within 1 meV of each other. Near the zone-boundary point k = (1, 0, 0) they have no splitting that is linear in k, or one with a coefficient under 0.05 eV Å.", "Spins at the conduction edge: the band's two branches lie within 1 meV of each other. Near Γ they part by 2αk, with a linear coefficient α of 0.06 eV Å along [1 0 0] and next to nothing across it. The spins keep mostly to one axis, along [0 1 0]. Their component along it makes up 96% of their squared length, with each direction of k weighted by its splitting squared. Rashba's pattern makes up 30% of the spins' squared length, with the same weights."]}, "run_times": {"this_property": ["r²SCAN+SOC single point with band energies (18 atoms, 64 k-points, with a search for the band edges over many further k-points): 49 s on 16 vCPUs (Intel Xeon)."]}}